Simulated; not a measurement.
{"formula": "La5Ir2Ag", "space_group": "I4/mcm", "property": "orbital make-up of the electronic states", "method": {"name": "r²SCAN, with Löwdin's projections of the states", "program": "our DFT code", "known_error": "In our tests on 61 crystals, our DFT code and VASP agreed within 0.05 eV on a centre and 1 point on a share nine times in ten, but another choice of orbitals often changes a share by 10 to 60% of itself, and typically moves a centre by 0.1 eV, or by 0.3 for an early metal's d and 0.7 for a metal's p."}, "notes": ["Our DFT code projects the states on free atoms' orbitals, made orthogonal by Löwdin's method, and our own script averages over energy, so counts and shares are approximate.", "A shell's centre is the mean energy of the middle 80% of its filled states, over all its element's atoms, and its marks are the means around their 10% and 90% points. Its count includes its share of the bonds, so a formally empty shell has one too.", "Energies are from the Fermi level, and states are counted down to −12 eV, or −17 for La 5d. A shell may have gaps between its marks, so its centre is a mean and needn't be a level. Weight in a distant band can pull a mark far out, and the centre too.", "Densities of states are of both spins, and are converged to about 5%, except beside narrow peaks and in dips. Those at the Fermi level are averaged over about 0.1 eV, so beside a steep edge they take in its tail.", "The rest of the states lies in shells that aren't named, such as most elements' outer s, or in no orbital, as between the atoms. Most metals' empty p shells aren't projected on, so their neighbours' counts and shares take in part of that weight.", "The d shell of La is wide enough to take in part of the neighbours' states, so its weight in the filled states and at the Fermi level can be too high.", "The f shell of La is empty in the free atom, so its count is mixed in from other states, and its weight in the filled states and at the Fermi level depends much on the projection.", "These states are calculated without spin–orbit coupling, which would split Ir 5d."], "caution": "The crystal's structure or ground state is in some doubt; see the notes after the results.", "values": {"filled_shells": {"La 5d": {"electrons_per_atom": 2.2, "centre_eV": -1.98, "lower_mark_eV": -4.0, "upper_mark_eV": -0.2}, "La 4f": {"electrons_per_atom": 0.2, "centre_eV": -1.89, "lower_mark_eV": -3.5, "upper_mark_eV": -0.2}, "Ir 5d": {"electrons_per_atom": 7.9, "centre_eV": -2.73, "lower_mark_eV": -3.5, "upper_mark_eV": -2.0}, "Ag 4d": {"electrons_per_atom": 9.8, "centre_eV": -4.97, "lower_mark_eV": -5.0, "upper_mark_eV": -4.9}}, "states_at_the_fermi_level_per_eV_per_atom": 1.03, "mean_states_per_eV_per_atom_in_ranges_from_the_fermi_level": {"−1.5 to 0 eV": 0.66, "−0.3 to 0 eV": 0.95, "0 to 0.3 eV": 1.05, "0 to 1.5 eV": 1.36}, "shares_at_the_fermi_level_percent": {"La 5d": 70, "La 4f": 7, "Ir 5d": 6, "the rest": 17}, "states_at_the_fermi_level_per_eV_per_atom_of_its_element": {"La 5d": 1.15, "La 4f": 0.12, "Ir 5d": 0.23, "Ag 4d": 0.039}}, "structure": {"cell": {"a": 8.052, "c": 14.28}, "sites": [["La", "4c", 0, 0, 0], ["La", "16l", 0.1607, 0.6607, 0.1312], ["Ir", "8h", 0.3607, 0.8607, 0], ["Ag", "4a", 0, 0, 0.25]], "relaxed_in": "r²SCAN", "starting_structure": "a calculated one from the Alexandria database"}, "ground_state": {"method": "r²SCAN", "program": "our DFT code", "energy_above_hull_meV_per_atom": 14, "magnetic_order": "ferromagnetic"}, "notes_on_the_results": {"notes": ["Within 1.5 eV of the Fermi level the density of states, per eV and atom and averaged over about 0.1 eV, is highest (1.89) at +1.35 eV. Within 1.5 eV of the Fermi level it is lowest (0.18) at the lower end of that range.", "The remaining notes are on the crystal's structure and ground state.", "DFT often gives a metal weak moments that the real one lacks, so this one's may not be real."]}, "run_times": {"this_property": ["Our DFT code, r²SCAN single point with density of states, 2 runs (16 atoms, 10×10×10 k-mesh for the density of states, spin-polarised): 3.5 min (5×5×5 k-mesh) and 3.8 min (8×8×8 k-mesh) on 16 vCPUs."]}}